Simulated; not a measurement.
{"formula": "Ta14WIr", "space_group": "Cmmm", "property": "electric field gradients and quadrupole couplings", "method": {"name": "r²SCAN", "program": "dft", "known_error": "These runs use's own PAW data, which differ from the ground state's."}, "notes": ["The gradients are for atoms at rest. Vzz is the tensor's principal value of largest size. A coupling is the size of eQVzz/h, for the isotope's tabulated quadrupole moment Q (Stone, IAEA, INDC(NDS)-0833, 2021). A site's number counts its element's sites in the structure's order.", "Spin–orbit coupling is left out, which can move the gradients at and beside Ta, W and Ir. In our tests it moved some heavy elements' by next to nothing, and Bi's in Bi₂Se₃ by over half.", "We haven't compared a gradient at W with measurement, so the known error doesn't cover it."], "caution": "Some of these results are doubtful; see the notes after them.", "structure": {"cell": {"a": 6.515, "b": 9.294, "c": 9.27}, "sites": [["Ta", "2a", 0, 0, 0], ["Ta", "2b", 0.5, 0, 0], ["Ta", "4e", 0.25, 0.25, 0], ["Ta", "4f", 0.25, 0.25, 0.5], ["Ta", "8n", 0, 0.2505, 0.249], ["Ta", "8o", 0.2518, 0, 0.2577], ["W", "2c", 0.5, 0, 0.5], ["Ir", "2d", 0, 0, 0.5]], "relaxed_in": "r²SCAN", "starting_structure": "a calculated one from the Alexandria database"}, "values": {"sites": {"Ta1": {"Vzz_1e21_V_per_m2": -2.67, "asymmetry": 0.63, "isotope": "181Ta", "quadrupole_coupling_size_MHz": 205, "highest_NQR_line_MHz": 42.1}, "Ta2": {"Vzz_1e21_V_per_m2": 3.02, "asymmetry": 0.18, "isotope": "181Ta", "quadrupole_coupling_size_MHz": 231, "highest_NQR_line_MHz": 49.4}, "Ta3": {"Vzz_1e21_V_per_m2": -4.13, "asymmetry": 0.28, "isotope": "181Ta", "quadrupole_coupling_size_MHz": 317, "highest_NQR_line_MHz": 67.3}, "Ta4": {"Vzz_1e21_V_per_m2": -6.0, "asymmetry": 0.22, "isotope": "181Ta", "quadrupole_coupling_size_MHz": 460, "highest_NQR_line_MHz": 98.1}, "Ta5": {"Vzz_1e21_V_per_m2": 11.9, "asymmetry": 0.08, "isotope": "181Ta", "quadrupole_coupling_size_MHz": 910, "highest_NQR_line_MHz": 195}, "Ta6": {"Vzz_1e21_V_per_m2": 3.53, "asymmetry": 0.62, "isotope": "181Ta", "quadrupole_coupling_size_MHz": 271, "highest_NQR_line_MHz": 55.7}, "W": {"Vzz_1e21_V_per_m2": 25.1, "asymmetry": 0.11}, "Ir": {"Vzz_1e21_V_per_m2": 4.24, "asymmetry": 0.93, "Vzz_axis": "along a", "isotope": "191Ir", "quadrupole_coupling_size_MHz": 83.7, "highest_NQR_line_MHz": 47.5}}}, "ground_state": {"method": "r²SCAN", "program": "dft", "energy_above_hull_meV_per_atom": 23, "magnetic_order": "none"}, "notes_on_the_results": {"notes": ["At Ir, a coarser mesh of k-points changes the gradient by 16%.", "By Löwdin's projections in the DFT code, Ir's d orbitals hold 7.81 electrons, and dxy + dx²−y² − (dxz + dyz)/2 − dz² is +0.03, with z along the axis of Vzz. These counts move charge from anions to cations, so they compare only between sites with like neighbours, and to about 0.03 electron. A positive imbalance makes Vzz more positive, but uneven p orbitals, which aren't counted, often outweigh it.", "The gradient at Ir is less sure than the known error says.", "At Ta1, Ta2, Ta3, Ta4, Ta5, Ta6 and W, a coarser mesh of k-points may change the gradient by up to a quarter, or by 0.04 × 10²¹ V/m² where it is small.", "Where the asymmetry is near 1, Vzz's sign and axis say little."]}, "run_times": {"this_property": ["r²SCAN single point with electric field gradients (16 atoms, 847 k-points): 4.4 min on 4 vCPUs (Intel Xeon).", "r²SCAN single point with electric field gradients on a coarser k-mesh as a check (16 atoms, 360 k-points): 4.8 min on 4 vCPUs (Intel Xeon).", "r²SCAN single point (16 atoms, 800 k-points): 68 s on 16 vCPUs (Intel Xeon).", "Together these used 55 vCPU-minutes."]}}